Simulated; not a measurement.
{"formula": "PbTi3O7", "space_group": "P2_1/m", "property": "point defect", "of": {"defect": "interstitial Pb"}, "method": {"name": "r²SCAN supercell at one k-point, searched from several starting structures in PBEsol, relaxed in VASP, given its energies by single points in our DFT code, corrected for its size, and set against HSE06's band edges", "program": "VASP 6.6.1 for the supercells' structures, with our DFT code for their energies, our DFT code for the band edges and the permittivity, and pydefect 0.10.1 for the correction", "known_error": "This sort of defect wasn't checked systematically, but donors' levels deeper than 0.1 eV were 0.4 eV from measured ones on average, and anion vacancies' 0.6 eV; formation energies were 0.5 eV off for Schottky and Frenkel pairs, nearly all in halides, and a like calculation of neutral oxygen vacancies was 0.8 eV off. All those tests but the oxygen vacancies' had VASP's energies for the supercells, and not our DFT code's. The cells weren't relaxed again in our DFT code, which would usually change the energies only slightly."}, "notes": ["Charges from +4 to 0 were calculated, in a supercell of 88 atoms whose images lie 10.1 Å apart. There, at one mean-value k-point, away from Γ, VASP relaxed 18 defect structures with PBEsol, and then, with r²SCAN, the best at each charge that the defect held. A relaxation stops, often at its first step in the second functional, once it is predicted to gain under 4 meV more in the first or 8 meV in the second, and that gain is counted. One that runs out of steps may have up to 50 meV left. The size correction (after Kumagai and Oba) uses a static permittivity of 32 to 65 by axis.", "The remaining notes are on the crystal's structure and ground state.", "The gap in r²SCAN is typically 20 to 30% too narrow, by our tests."], "caution": "Some of these results are doubtful; see the notes after them.", "values": {"host_band_gap_eV": 3.31, "stable_charges": [4, 2, 1], "further_charges_may_be_stable": true, "transition_levels": [{"charges": "+4/+2", "above_valence_band_eV": 1.08, "below_conduction_band_eV": 2.23}, {"charges": "+2/+1", "above_valence_band_eV": null, "below_conduction_band_eV": null}], "formation_energy_with_fermi_level_at_valence_band_top_eV": {"+4": -3.25, "+3": -1.92, "+2": -1.08, "+1": null}, "formation_energy_with_fermi_level_in_mid_gap_eV": 2.23, "growth_for_these_energies": {"favours_the_defect": "most", "chemical_potentials_from_elements_at_0_K_eV": {"Pb": 0.0}, "in_equilibrium_with": ["elemental Pb"]}, "opposite_growth": {"chemical_potentials_from_elements_at_0_K_eV": {"Pb": -1.73}, "in_equilibrium_with": ["O₂ gas at 1000 K and 1 bar", "solid TiO₂ from the Materials Project"], "adds_to_formation_energy_eV": 1.73}}, "structure": {"cell": {"a": 6.608, "b": 3.805, "c": 10.756, "beta": 98.2}, "sites": [["Pb", "2e", 0.0043, 0.25, 0.1503], ["Ti", "2e", 0.2537, 0.25, 0.6553], ["Ti", "2e", 0.5516, 0.25, 0.8986], ["Ti", "2e", 0.6942, 0.25, 0.5653], ["O", "2e", 0.2505, 0.25, 0.8237], ["O", "2e", 0.3556, 0.25, 0.4788], ["O", "2e", 0.4739, 0.25, 0.0732], ["O", "2e", 0.566, 0.25, 0.7143], ["O", "2e", 0.7444, 0.25, 0.383], ["O", "2e", 0.8324, 0.25, 0.9443], ["O", "2e", 0.9552, 0.25, 0.6291]], "relaxed_in": "r²SCAN", "starting_structure": "a calculated one from the Materials Project"}, "ground_state": {"method": "r²SCAN", "program": "our DFT code", "energy_above_hull_meV_per_atom": 0, "magnetic_order": "none"}, "notes_on_the_results": {"notes": ["Aligned by the mean electrostatic potential, HSE06's valence-band top lies 0.42 eV below r²SCAN's, and its conduction-band bottom 0.55 eV above r²SCAN's, whose gap is 2.35 eV with the supercell's settings. These values leave out spin–orbit coupling, which hardly changes the ground state's gap. Unless it is said below, a deep level stays put while those edges move, so its depth changes by that edge's shift.", "The formation energies and levels are from single points in our DFT code with r²SCAN, at the same k-point, on the structures that VASP relaxed: the perfect cell's and the defect's at charges of +4, +3 and +2. The elements' energies are our DFT code's too, as the chemical potentials are. The structures, the spins, the orbitals that decide which states count, the band masses and the relaxation that follows a capture are VASP's. So are r²SCAN's own gap and band edges above.", "The level (+4/+2) takes more than one electron at once (negative U), and there the charge +3 lies 0.25 eV higher. The level (+2/+1) isn't settled: at a charge of +1, its electron might trap itself in so polar a crystal, and no distortion that would trap it was calculated. It isn't known whether the defect can turn negative.", "At a charge of +2, it has 8 O at 2.36 to 2.88 Å and 1 Pb at 2.81 Å, and one Pb atom has moved 1.0 Å away from it. At a charge of +4, it has 6 O at 2.06 to 2.25 Å, and one Ti atom has moved 3.1 Å away from it.", "At a charge of +4 the defect can capture an electron from the conduction-band bottom, which frees 1.99 eV. Its luminescence isn't settled, since the runs of the two charges have the added atom or a neighbour in quite different places, which may be other forms, or only other sites of the same kind, so these numbers are only for information. The atoms then move, and give 1.49 eV to phonons, so the emission peaks at 0.49 eV. Of that relaxation, 0.13 eV is the correction for the cell's size, mostly for the ions' polarisation beyond it. The motion and its forces are only those within the cell. By the forces that set off that motion, the phonons' mean energy is 23 meV. That makes the band 0.44 eV wide at half its height in the cold, and 0.68 eV at 300 K. The classical barrier to capture and the Huang–Rhys factor are too sensitive to the small forces that were left on the initial structure to be given. Any error in HSE06's gap passes into these energies. This capture is at the level (+4/+3), 1.33 eV above the valence-band top and 1.99 eV below the conduction-band bottom. That isn't among the levels above, since the state at a charge of +3 misses being stable by 0.25 eV where it comes nearest. In that state, with one unpaired electron and 67% of the atoms' spin on two Pb and three O, it has 6 O at 2.30 to 2.63 Å and 1 Pb at 2.79 Å, and one Pb atom has moved 1.0 Å away from it. The atoms' path between the two charges isn't known, so the phonons' energy, the Huang–Rhys factor and the barrier can't be trusted. By these energies so much of what the capture frees goes to phonons that it would hardly give light, so its peak and width are only for information. The electron is taken from its band's edge, though by this method it first traps itself in this crystal, by perhaps 0.26 eV, which would lower the zero-phonon line by as much. In our tests in GaN, this method's emission peaks were 0.15 to 0.9 eV too low.", "At charges of +4 and +2, five of the structures began with this Pb exchanged with a nearby Ti. Low-lying results were relaxed at neighbouring charges too. The promising ones were relaxed with r²SCAN too, and were to count only where they lay over 0.05 eV below the best other structure. In VASP's runs with r²SCAN, those led to a lower structure than the rest of the search did, by 0.33 eV at +4. At +4 this Pb has taken the place of one Ti, and lies 0.12 Å from that site. So the defect is there really Pb on Ti's site, with an interstitial Ti 3.14 Å away. At +4 that Ti has 5 O at 1.83 to 2.09 Å. No barrier between the forms was calculated, so a higher one may persist, with other levels. Not every stable charge has that form, and a level between two forms holds only in equilibrium, since the atoms have to change places. Once this Pb has the site of one Ti, and that atom lies about 3.4 Å away or more, the two are taken as separate defects, and aren't counted here. Those may together cost less.", "Where this defect's charge is +4, an atom has left its site, or a carrier lies some way off, so the defect has no clear centre. The size correction's point charge is then put at whichever of several places, among the defect's parts, makes the correction largest. One point charge describes so extended a defect only roughly, so that energy and its levels are less sure.", "These further numbers aren't settled. With a calculated band mass of 2.8 free-electron masses, a hydrogen-like model would bind the electron at a charge of +1 by roughly 0.068 eV.", "Whether a charge more negative than +1 is stable isn't known, since that turns on an energy that this method can't give.", "These numbers aren't settled, and are only for information. With the Fermi level at the valence-band top, the formation energy came out at 2.16 eV or less at a charge of +1 and 5.46 eV or less at 0. A bound isn't a run's energy, but that of the next charge with a weakly bound carrier added.", "O₂ is taken as no richer than at 1000 K and 1 bar, and all else is at 0 K. With the Fermi level less than 0.81 eV above the valence-band top its energy is below zero, so it would form until it had pushed the Fermi level back.", "Each charge's spin was chosen in PBEsol, at a k-point that splits degenerate levels, so a higher one may be the true one. Only its likeliest places were calculated, so a lower one may have been missed. Only the nearest neighbours are listed, so longer bonds may be left out. In such a compound of Pb and Ti, HSE06's gap may be too wide as well as too narrow, and the levels' depths err with it. The edges' error also passes into the formation energies of charged states, and of those with a shallow or localised carrier."]}, "run_times": {"this_property": ["Our DFT code, r²SCAN single point, 5 runs: from 9 s (22 atoms, 36 k-points) to 50 s (89 atoms, 1 k-point, spin-polarised, charged cell) on 4 vCPUs, summing to 2.8 min.", "Our DFT code, HSE06 single point with band energies (22 atoms, 36 k-points, bands at 5 k-points): 2.2 min on 16 vCPUs (AMD EPYC).", "Our DFT code, r²SCAN single point with band energies (22 atoms, 80 k-points, bands at 4 k-points): 13 s on 4 vCPUs (AMD EPYC).", "Our DFT code, r²SCAN DFPT Γ-point phonons, permittivity and Born charges with their ground state (22 atoms, 60 k-points, further k-points of its own for the field's response): 64 s on 16 vCPUs (AMD EPYC).", "pydefect, finite-size charge corrections, 22 runs: 2 to 4 s each on 4 vCPUs, summing to 65 s.", "Its runs, timed or not, include those on the perfect crystal, and any on an element, but not those behind its hull of competing phases."]}}